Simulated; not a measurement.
{"formula": "Cd3PI2Cl", "space_group": "Pm", "property": "electric field gradients and quadrupole couplings", "method": {"name": "r²SCAN+rVV10", "program": "dft", "known_error": "In our tests on 74 crystals, 83 quadrupole couplings of various elements lay typically 10% from the measured ones, and within 25% four times in five, though small ones can be far off."}, "notes": ["The gradients are for atoms at rest. Vzz is the tensor's principal value of largest size. A coupling is the size of eQVzz/h, for the isotope's tabulated quadrupole moment Q (Stone, IAEA, INDC(NDS)-0833, 2021). A site's number counts its element's sites in the structure's order.", "Spin–orbit coupling is left out, which can move the gradients at and beside I. In our tests it moved some heavy elements' by next to nothing, and Bi's in Bi₂Se₃ by over half.", "The remaining notes are on the crystal's structure and ground state.", "The gap in r²SCAN+rVV10 is typically 20 to 30% too narrow, by our tests."], "values": {"sites": {"Cd1": {"Vzz_1e21_V_per_m2": -14.6, "asymmetry": 0.27}, "Cd2": {"Vzz_1e21_V_per_m2": -14.5, "asymmetry": 0.12}, "Cd3": {"Vzz_1e21_V_per_m2": -22.6, "asymmetry": 0.15}, "P": {"Vzz_1e21_V_per_m2": 1.31, "asymmetry": 0.58}, "I1": {"Vzz_1e21_V_per_m2": -38.1, "asymmetry": 0.36, "isotope": "127I", "quadrupole_coupling_size_MHz": 633, "highest_NQR_line_MHz": 185}, "I2": {"Vzz_1e21_V_per_m2": -22.4, "asymmetry": 0.11, "isotope": "127I", "quadrupole_coupling_size_MHz": 373, "highest_NQR_line_MHz": 112}, "Cl": {"Vzz_1e21_V_per_m2": -9.16, "asymmetry": 0.24, "Vzz_axis": "at 77° to its shortest bond (to Cd)", "isotope": "35Cl", "quadrupole_coupling_size_MHz": 18.1, "highest_NQR_line_MHz": 9.13}}}, "structure": {"cell": {"a": 7.01, "b": 4.387, "c": 7.591, "beta": 91.53}, "sites": [["Cd", "1a", 0, 0, 0], ["Cd", "1a", 0.4551, 0, 0.7277], ["Cd", "1b", -0.0053, 0.5, 0.58], ["P", "1a", 0.1031, 0, 0.6922], ["I", "1a", 0.6107, 0, 0.0746], ["I", "1b", 0.1423, 0.5, 0.2165], ["Cl", "1b", 0.6102, 0.5, 0.5875]], "relaxed_in": "r²SCAN+rVV10", "starting_structure": "a calculated one, made by putting other elements into a structure from the Materials Project or the Crystallography Open Database and relaxing it with the learned potential PET-OMat"}, "ground_state": {"method": "r²SCAN+rVV10", "program": "dft", "energy_above_hull_meV_per_atom": 44, "magnetic_order": "none"}, "notes_on_the_results": {"notes": ["By Löwdin's projections, Cl's p orbital along the axis of Vzz holds 1.97 electrons, and the two across it 1.87 each on average. These counts move charge from anions to cations, so they compare only between sites with like neighbours, and to about 0.03 electron. In our tests an imbalance of under 0.2 electron followed the gradient poorly."]}, "run_times": {"this_property": ["r²SCAN+rVV10 single point with electric field gradients (7 atoms, 168 k-points): 47 s on 4 vCPUs (Intel Xeon).", "r²SCAN+rVV10 single point (7 atoms, 168 k-points): 56 s on 4 vCPUs (Intel Xeon).", "Together these used 6.9 vCPU-minutes."]}}